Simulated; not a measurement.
{"formula": "TlCa2AcTe4", "space_group": "P2/m", "property": "relaxed structure and formation energy", "method": {"name": "r²SCAN+rVV10", "program": "our DFT code", "known_error": "On compounds with a large volume per atom in our tests, it missed measured formation enthalpies by 0.06 eV per atom and volumes by 1.7% on average."}, "notes": ["A learned potential took the relaxation's first steps, and DFT finished it. No distortion of lower symmetry was looked for, except any that an order of spins or orbitals brings, so the crystal may be unstable against one.", "The values with spin–orbit coupling rest on a further run, with no atom moved. All the others leave it out. In our tests on six compounds, our DFT code and VASP differed by 0.01 eV per atom on average in the coupling's effect on the formation energy.", "The hull is built from a list of measured and predicted phases of these elements, in the same method. Most of those were relaxed by a learned potential and then loosely by DFT, which in a few left the potential's cell as it was.", "Without spin–orbit coupling, which lowers free atoms of Tl, Pb, Bi and Po, the cohesive energy is too high.", "A label such as Ca1 counts that element's sites, in the structure's order.", "The formation energy is relative to hcp Tl, fcc Ca, fcc Ac and trigonal Te.", "Our list of phases has no other structure of this formula, so none was compared.", "Actinium has no stable isotope, so this crystal is radioactive.", "Without spin–orbit coupling, a narrow gap in r²SCAN+rVV10 of a compound of Sb, Te, Hg or Tl can be too wide as well as too narrow."], "values": {"formation_energy_eV_per_atom": -1.589, "energy_above_hull_meV_per_atom": 50, "cohesive_energy_eV_per_atom": 4.17, "band_gap_eV": 0.82, "gap_is_direct": false, "least_direct_gap_eV": 1.38, "density_g_per_cm3": 6.0, "volume_Å3_per_atom": 35.38, "magnetic_order": "none", "formation_energy_with_spin_orbit_eV_per_atom": -1.566, "band_gap_with_spin_orbit_eV": 0.76, "least_direct_gap_with_spin_orbit_eV": 1.34, "dimensions_of_bonding": 3, "is_polar": false, "nearest_neighbours_Å": {"Ca–Te": 3.17, "Ac–Te": 3.31, "Tl–Te": 3.35}, "neighbours": {"Tl": "6 Te (2 at 3.35 and 4 at 3.41 Å) [TlTe₆ octahedron, angles 86 to 94°]", "Ca1": "6 Te (2 at 3.22 and 4 at 3.25 Å) [CaTe₆ octahedron, angles 87 to 93°]", "Ca2": "6 Te (2 at 3.17 and 4 at 3.19 Å) [CaTe₆ octahedron, angles 86 to 94°]", "Ac": "6 Te (2 at 3.31 and 4 at 3.35 Å) [AcTe₆ octahedron, angles 86 to 94°]", "Te1": "3 Ca (1 at 3.17 and 2 at 3.25 Å), 2 Ac at 3.35 Å and 1 Tl at 3.35 Å", "Te2": "3 Ca (2 at 3.19 and 1 at 3.22 Å), 1 Ac at 3.31 Å and 2 Tl at 3.41 Å"}, "lowest_mixture_of_other_formulas": [{"formula": "CaTe", "space_group": "Fm-3m", "share_of_atoms": 0.5, "formation_energy_eV_per_atom": -1.927, "structure_is_from": "the Materials Project"}, {"formula": "TlAc5Te8", "space_group": "I-4", "share_of_atoms": 0.318, "formation_energy_eV_per_atom": -1.781, "structure_is_by_analogy": true}, {"formula": "Tl9AcTe6", "space_group": "I4/m", "share_of_atoms": 0.182, "formation_energy_eV_per_atom": -0.598, "structure_is_by_analogy": true}], "energy_above_that_mixture_meV_per_atom": 50}, "structure": {"cell": {"a": 8.031, "b": 4.644, "c": 8.013, "beta": 108.76}, "sites": [["Tl", "1a", 0, 0, 0], ["Ca", "1e", 0.5, 0.5, 0], ["Ca", "1g", 0.5, 0, 0.5], ["Ac", "1f", 0, 0.5, 0.5], ["Te", "2m", 0.2642, 0, 0.7508], ["Te", "2n", 0.2702, 0.5, 0.2633]], "relaxed_in": "r²SCAN+rVV10", "before_relaxation": {"source": "a calculated one from the Alexandria database", "space_group": "P2/m", "cell": {"a": 8.068, "b": 4.68, "c": 8.097, "beta": 108.7}, "sites": [["Tl", "1a", 0, 0, 0], ["Ca", "1e", 0.5, 0.5, 0], ["Ca", "1g", 0.5, 0, 0.5], ["Ac", "1f", 0, 0.5, 0.5], ["Te", "2m", 0.2632, 0, 0.749], ["Te", "2n", 0.2704, 0.5, 0.2651]]}}, "notes_on_the_results": {"notes": ["Through its 6 Te, Tl shares edges with 2 Tl, 6 Ca and 4 Ac, and corners with 6 Ca. Through its 6 Te, Ca1 shares edges with 4 Tl, 6 Ca and 2 Ac, and corners with 6 Ac. Through its 6 Te, Ca2 shares edges with 2 Tl, 6 Ca and 4 Ac, and corners with 6 Tl. Through its 6 Te, Ac shares edges with 4 Tl, 6 Ca and 2 Ac, and corners with 6 Ca.", "No moments survive from a start with parallel spins.", "The band gap is indirect, from the zone-boundary point k = (0, 0, 0.5) to Γ. The least direct gap lies at the zone-boundary point k = (0.5, 0, −0.5). Here k is in the reciprocal axes of the conventional cell."]}, "run_times": {"relaxation_and_ground_state": ["The learned potential PET-MAD, first guess at the structure, which DFT may not use (8 atoms): 12 s on 4 vCPUs (AMD EPYC).", "Our DFT code, r²SCAN+rVV10 single point, 3 runs (8 atoms): from 52 s (128 k-points) to 77 s (32 k-points, spin-polarised) on 4 vCPUs (Intel Xeon), summing to 3.4 min.", "Our DFT code, r²SCAN+rVV10 relaxation, 2 runs (8 atoms): 41 s (128 k-points, 3 steps) and 1.7 min (72 k-points, 7 steps) on 16 vCPUs (Intel Xeon).", "Our DFT code, r²SCAN+rVV10 single point with band energies (8 atoms, 80 k-points, bands at 137 k-points): 19 s on 16 vCPUs (Intel Xeon).", "Our DFT code, r²SCAN+rVV10 single point with band energies (8 atoms, 80 k-points, bands at 26 k-points): 62 s on 4 vCPUs (Intel Xeon).", "Our DFT code, r²SCAN+rVV10+SOC single point with band energies (8 atoms, 48 k-points, bands at 13 k-points): 84 s on 16 vCPUs (Intel Xeon).", "Together these used 84 vCPU-minutes."]}}